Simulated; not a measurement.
{"formula": "SrCa3Pt8", "space_group": "R3m", "property": "plasma frequency and Fermi velocity", "method": {"name": "r²SCAN", "program": "The DFT code and BoltzTraP2 26.3.1", "known_error": "In our tests on 28 metals, its plasma frequencies missed the measured ones by 13% in the median and were mostly too high, most of all in the magnets Fe and FeSn, at 1.7 and 2.6 times the measured."}, "notes": ["BoltzTraP2 interpolated the bands from 98 irreducible k-points. The sums over the Fermi surface are at 300 K, without spin–orbit coupling. The plasma frequency is Drude's, unscreened. All electrons are taken to have one mean free path λ, which isn't calculated. Correlations that make electrons heavier are left out."], "values": {"plasma_frequency_eV": 4.42, "rms_fermi_velocity_1e5_m_per_s": 4.66, "resistivity_times_mean_free_path_1e-16_ohm_m2": 12.9, "lowest_plasma_frequency_eV": 4.37, "highest_plasma_frequency_eV": 4.51, "resistivity_times_mean_free_path_along_best_axis_1e-16_ohm_m2": 12.6, "resistivity_times_mean_free_path_along_worst_axis_1e-16_ohm_m2": 13.0}, "structure": {"cell": {"a": 5.441, "c": 26.665}, "sites": [["Sr", "3a", 0, 0, 0], ["Ca", "3a", 0, 0, 0.1258], ["Ca", "3a", 0, 0, 0.4996], ["Ca", "3a", 0, 0, 0.6238], ["Pt", "3a", 0, 0, 0.3122], ["Pt", "3a", 0, 0, 0.8125], ["Pt", "9b", 0.1661, 0.8339, 0.3969], ["Pt", "9b", 0.1675, 0.8325, 0.8946]], "relaxed_in": "r²SCAN", "starting_structure": "a calculated one from the Alexandria database"}, "ground_state": {"method": "r²SCAN", "program": "dft", "energy_above_hull_meV_per_atom": 4, "magnetic_order": "none"}, "notes_on_the_results": {"notes": ["The plasma frequency is 4.37 eV in the ab plane and 4.51 along c, with a root mean square of 4.42. On their own k-mesh, these sums have 0.65 states per eV and atom at the Fermi level.", "The resistivity times λ is 13.0 × 10⁻¹⁶ Ω m² in the ab plane and 12.6 along c, with a harmonic mean of 12.9."]}, "run_times": {"this_property": ["r²SCAN single point with band energies (12 atoms, 196 k-points, bands at 48 k-points): 35 s on 4 vCPUs (AMD EPYC).", "r²SCAN single point with band energies, 2 runs (12 atoms, 196 k-points): 14 s (bands at 98 k-points) and 45 s (bands at 320 k-points) on 16 vCPUs (AMD EPYC).", "BoltzTraP2, band interpolation and Boltzmann transport, 2 runs (12 atoms, 8 bands): 5 s (98 irreducible k-points) and 6 s (48 irreducible k-points) on 4 vCPUs (AMD EPYC).", "Together these used 19 vCPU-minutes."]}}